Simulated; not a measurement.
{"formula": "RbSbB2O6", "space_group": "Pmn2_1", "property": "Bader charges", "method": {"name": "r²SCAN, with Bader's analysis of the density", "program": "our DFT code", "known_error": "In our tests on over 100 crystals, our DFT code's and VASP's mean charges of an element differed by 0.01 e in the median, and by about 0.3 e at most, in perchlorates, where our DFT code's match a calculation with all the electrons."}, "notes": ["Sites are numbered by element in the order of the structure's list, and are given only where an element's atoms differ by 0.05 e or more.", "A Bader charge is not an oxidation state: in a salt it's usually smaller, and in an alloy it also counts how the atoms share the space.", "Our own script averages the atoms' charges, and gives any maximum of the density on a bond between two like atoms of a non-metal or metalloid to those atoms.", "The values leave out spin–orbit coupling.", "The remaining notes are on the crystal's structure and ground state.", "The gap in r²SCAN is typically 20 to 30% too narrow, by our tests."], "caution": "The crystal's structure or ground state is in some doubt; see the notes after the results.", "values": {"mean_charges_e": {"Rb": 0.9, "Sb": 3.27, "B": 2.43, "O": -1.5}, "charges_of_unlike_sites_e": {"O1": -1.65, "O2": -1.34, "O3": -1.52, "O4": -1.5}, "mean_basin_volumes_Å3": {"Rb": 25.6, "Sb": 8.4, "B": 1.6, "O": 16.0}}, "structure": {"cell": {"a": 7.381, "b": 3.837, "c": 9.429}, "sites": [["Rb", "2a", 0, 0.0619, 0], ["Sb", "2a", 0, 0.3762, 0.4045], ["B", "4b", 0.1698, 0.5181, 0.6858], ["O", "2a", 0, 0.5459, 0.7502], ["O", "2a", 0, 0.8769, 0.4064], ["O", "4b", 0.1852, 0.356, 0.2561], ["O", "4b", 0.1928, 0.3862, 0.5527]], "relaxed_in": "r²SCAN", "starting_structure": "a calculated one from the Materials Cloud three-dimensional crystals database, as copied in the data set Massive Atomic Diversity"}, "ground_state": {"method": "r²SCAN", "program": "our DFT code", "energy_above_hull_meV_per_atom": 25, "magnetic_order": "none"}, "notes_on_the_results": {"notes": ["The remaining notes are on the crystal's structure and ground state.", "The crystal lies 25 meV per atom above another structure of this formula, a measured one (COD 7224085) in space group Cc."]}, "run_times": {"this_property": ["Our DFT code, r²SCAN single point with Bader charges (20 atoms, 144 k-points): 34 s on 4 vCPUs (AMD EPYC)."]}}